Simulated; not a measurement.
{"formula": "Ni(IO3)2·2H2O", "space_group": "Pbca", "property": "Bader charges", "method": {"name": "r²SCAN+rVV10, with Bader's analysis of the density", "program": "our DFT code", "known_error": "In our tests on over 100 crystals, our DFT code's and VASP's mean charges of an element differed by 0.01 e in the median, and by about 0.3 e at most, in perchlorates, where our DFT code's match a calculation with all the electrons."}, "notes": ["Sites are numbered by element in the order of the structure's list, and are given only where an element's atoms differ by 0.05 e or more.", "A Bader charge is not an oxidation state: in a salt it's usually smaller, and in an alloy it also counts how the atoms share the space.", "Our own script averages the atoms' charges, and gives any maximum of the density on a bond between two like atoms of a non-metal or metalloid to those atoms.", "The values leave out spin–orbit coupling.", "The remaining notes are on the crystal's structure and ground state.", "Without a U, the gap in r²SCAN+rVV10 of a compound with moments on an open d shell can be several times too narrow.", "r²SCAN+rVV10 can choose the wrong magnetic order, or give one to a crystal that really has none."], "structure": {"cell": {"a": 6.508, "b": 9.048, "c": 11.988}, "sites": [["Ni", "4a", 0, 0, 0], ["H", "8c", 0.2743, 0.0669, 0.1473], ["H", "8c", 0.249, 0.6053, 0.645], ["I", "8c", 0.2149, 0.2252, 0.3649], ["O", "8c", 0.0527, 0.7104, 0.4492], ["O", "8c", 0.1725, 0.7222, 0.2265], ["O", "8c", 0.1758, 0.0761, 0.8719], ["O", "8c", 0.2413, 0.0183, 0.5971]], "relaxed_in": "r²SCAN+rVV10", "starting_structure": "a measured one from the Crystallography Open Database"}, "values": {"mean_charges_e": {"Ni": 1.35, "H": 0.63, "I": 2.7, "O": -1.16}, "charges_of_unlike_sites_e": {"O1": -1.13, "O2": -1.15, "O3": -1.13, "O4": -1.23}, "mean_basin_volumes_Å3": {"Ni": 8.5, "H": 1.7, "I": 17.1, "O": 15.8}}, "ground_state": {"method": "r²SCAN+rVV10", "program": "our DFT code", "energy_above_hull_meV_per_atom": 0, "magnetic_order": "antiferromagnetic"}, "run_times": {"this_property": ["Our DFT code, r²SCAN+rVV10 single point with Bader charges (60 atoms, 60 k-points, spin-polarised): 2.2 min on 16 vCPUs (AMD EPYC)."]}}